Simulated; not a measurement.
{"formula": "SrCaB5O9Cl·H2O", "space_group": "P1", "property": "Seebeck coefficient against doping and temperature", "of": {"carriers": "electrons"}, "method": {"name": "Boltzmann equation at a constant relaxation time, on HSE06's bands with spin–orbit coupling, as our own script fitted them to its levels and r²SCAN's", "program": "The DFT code and BoltzTraP2 26.3.1", "known_error": "In our only tests with gaps over 1 eV in r²SCAN, on three oxides and TiCoSb, whose gaps reach 2.2 eV, it fell short of all 14 measured coefficients, typically by a third."}, "notes": ["BoltzTraP2 interpolated the bands from 268 k-points that symmetry leaves distinct, and misses further points near the edges by about 1 meV.", "Each mass is that of one parabolic band with as many electrons and the same conductivity or Seebeck coefficient.", "The values without an axis are for grains of all orientations side by side. In so low a symmetry the axes are the conductivity's principal ones, which are found anew at each doping and temperature.", "While one sign of carrier conducts, the coefficient depends on how the relaxation time changes with energy, and not on its length. The second set of values has scattering in proportion to the density of states, which in doped crystals missed measurements by more, nearly always falling short, and sometimes had the wrong sign.", "The highest power factor is sought among the dopings of 10¹⁷ to 10²¹ per cm³ that give the coefficient the carriers' own sign, and leave the Fermi level within 0.5 eV of the gap.", "Doping only moves the Fermi level in the static crystal's bands, which is crude at 10²¹ per cm³. Phonon drag and polarons are left out, and whether the crystal can be so doped or so heated isn't calculated.", "The remaining notes are on the crystal's structure and ground state.", "The gap in r²SCAN is typically 20 to 30% too narrow, by our tests."], "caution": "Some of these results are doubtful; see the notes after them.", "structure": {"cell": {"a": 6.384, "b": 6.464, "c": 6.621, "alpha": 75.85, "beta": 60.99, "gamma": 60.75}, "sites": [["Sr", "1a", 0.0281, -0.0275, -0.0132], ["Ca", "1a", 0.8871, 0.4576, 0.4484], ["H", "1a", -0.1093, 0.5753, 0.9981], ["H", "1a", 0.1861, 0.4042, 0.9389], ["B", "1a", 0.3522, 0.9789, 0.3301], ["B", "1a", 0.3779, 0.5693, 0.439], ["B", "1a", 0.4911, 0.1296, 0.5397], ["B", "1a", 0.5918, 0.0258, 0.8785], ["B", "1a", 0.9554, 0.8992, 0.4814], ["O", "1a", 0.0365, 0.5427, 0.0333], ["O", "1a", 0.1063, 0.0323, 0.3193], ["O", "1a", 0.1312, 0.6404, 0.4551], ["O", "1a", 0.2855, 0.1394, 0.497], ["O", "1a", 0.3972, 0.109, 0.8036], ["O", "1a", 0.4733, 0.7298, 0.4053], ["O", "1a", 0.5402, 0.3427, 0.4697], ["O", "1a", 0.5494, 0.0113, 0.1018], ["O", "1a", 0.7475, 0.9305, 0.4293], ["O", "1a", 0.8524, 0.9661, 0.7203], ["Cl", "1a", 0.6253, 0.5113, 0.9138]], "relaxed_in": "r²SCAN", "starting_structure": "a calculated one from the Materials Project"}, "values": {"net_doping_per_cm3": [1e+18, 1e+19, 1e+20, 1e+21], "seebeck_coefficient_microvolt_per_K": {"300 K": [-413, -222, -73, null], "600 K": [-503, -308, -132, null], "900 K": [-557, -360, -175, null]}, "seebeck_coefficient_with_scattering_by_density_of_states_microvolt_per_K": {"300 K": [-364, -178, -46, null], "600 K": [-454, -259, -92, null], "900 K": [-505, -308, -128, null]}, "seebeck_coefficient_by_axis_microvolt_per_K": {"best conducting": {"300 K": [-414, -222, -74, null], "600 K": [-505, -309, -134, null], "900 K": [-560, -363, -178, null]}, "second": {"300 K": [-413, -222, -73, null], "600 K": [-504, -308, -132, null], "900 K": [-558, -361, -176, null]}, "third": {"300 K": [-412, -220, -72, null], "600 K": [-501, -305, -128, null], "900 K": [-552, -355, -169, null]}}, "conductivity_over_relaxation_time_1e18_per_ohm_m_s": {"300 K": [0.052, 0.52, 4.9, null], "600 K": [0.05, 0.5, 4.8, null], "900 K": [0.048, 0.48, 4.7, null]}, "conductivity_over_relaxation_time_by_axis_1e18_per_ohm_m_s": {"best conducting": {"300 K": [0.06, 0.6, 5.8, null], "600 K": [0.059, 0.59, 5.7, null], "900 K": [0.057, 0.57, 5.6, null]}, "second": {"300 K": [0.052, 0.52, 4.9, null], "600 K": [0.05, 0.5, 4.8, null], "900 K": [0.048, 0.48, 4.7, null]}, "third": {"300 K": [0.044, 0.44, 4.1, null], "600 K": [0.042, 0.42, 4.0, null], "900 K": [0.04, 0.4, 3.8, null]}}, "fermi_level_above_the_conduction_band_bottom_eV": {"300 K": [-0.06, 0.01, 0.14, null], "600 K": [-0.17, -0.05, 0.12, null], "900 K": [-0.31, -0.13, 0.09, null]}, "conductivity_mass_in_electron_masses": {"300 K": [0.54, 0.54, 0.57, null], "600 K": [0.56, 0.56, 0.58, null], "900 K": [0.58, 0.58, 0.6, null]}, "seebeck_mass_in_electron_masses": {"300 K": [0.54, 0.54, 0.54, null], "600 K": [0.54, 0.54, 0.55, null], "900 K": [0.55, 0.55, 0.55, null]}, "highest_power_factor_over_relaxation_time_1e10_W_per_m_K2_s": {"300 K": 3.0, "600 K": 8.4, "900 K": 15}, "doping_at_that_power_factor_per_cm3": {"300 K": 3e+19, "600 K": 1e+20, "900 K": 2e+20}, "seebeck_coefficient_at_that_power_factor_microvolt_per_K": {"300 K": -137, "600 K": -134, "900 K": -138}, "gap_of_these_bands_eV": 7.15}, "ground_state": {"method": "r²SCAN", "program": "dft", "energy_above_hull_meV_per_atom": 0, "magnetic_order": "none"}, "notes_on_the_results": {"notes": ["The bands are r²SCAN's, corrected by a fit to HSE06's own levels at 56 k-points. Near the edges the fit misses a point that is left out of it by about 9 meV, on average.", "The bands have a gap of 7.15 eV, against a gap of 6.08 eV in r²SCAN with spin–orbit coupling.", "Within 0.3 eV of their bottom, the conduction bands have minima at Γ (one valley).", "A null Seebeck coefficient at one doping is where the Fermi level would lie over 0.5 eV beyond the gap, which wasn't calculated.", "The remaining notes are on the crystal's structure and ground state.", "The crystal's relaxation moved far from the starting structure."]}, "run_times": {"this_property": ["r²SCAN+SOC single point with band energies, 7 runs (20 atoms, 4×4×4 k-mesh): from 31 s (bands at 4 k-points) to 1.7 min (bands at 112 k-points) on 16 vCPUs (Intel Xeon), summing to 7.4 min.", "Gaussian-process model of a hybrid's correction to the bands, 4 runs: 2 s each on 4 vCPUs (AMD EPYC), summing to 8 s.", "HSE06+SOC single point with band energies, 3 runs (20 atoms, 3×3×3 k-mesh, light settings): from 3.4 min to 5.0 min (both of those: bands at 12 k-points) on 16 vCPUs (Intel Xeon), summing to 12 min.", "BoltzTraP2, band interpolation and Boltzmann transport (20 atoms, 22 bands, 268 irreducible k-points): 12 s on 4 vCPUs (AMD EPYC).", "BoltzTraP2, band interpolation and search for valleys (20 atoms, 22 bands, 268 irreducible k-points): 5 s on 4 vCPUs (AMD EPYC).", "Together these used 5.3 vCPU-hours."]}}